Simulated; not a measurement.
{"reaction": "[Mo(H₂O)₆]³⁺ + Cl⁻ ⇌ [MoCl(H₂O)₅]²⁺ + H₂O", "what": "Binding of Cl⁻, to give Mo(III) with 1 × chloride, at a net charge of +2", "ligand": {"name": "chloride", "as_a_neutral_molecule": "HCl", "SMILES_without_its_movable_protons,_and_with_its_donors_numbered": "[Cl-:1]"}, "about": "An equilibrium in water at 25 °C and infinite dilution, of the sort that decides what wet etches, cleans and polishes dissolve and keep in solution. A complex here has one central atom, and is given in its lowest form found, with whatever number of bound waters that has. Ions and ligands are crossed to fill series, so many of these species would really precipitate, polymerise or react further, or form too slowly to be seen, and none of that is considered.", "series": ["Binding of Cl⁻, to give M(III) with 1 × chloride, at a net charge of +2", "Binding of L, with a charge of −1, to give Mo(III) with 1 × L, at a net charge of +2", "Binding of Cl⁻, to give Mo(III) with n × chloride, at a net charge of +3 − n"], "method": {"solvent": "There are two models of the water, both inside a continuum. The fuller one gives each solute 12 explicit outer waters, beyond any that are bound to its centre. The other has no outer waters. The continuum has no hydrogen bonds, and hydrates small or highly charged ions too weakly, so without outer waters a reaction that neutralises charge is often too favourable by many powers of ten.", "structures": "The learned potential OrbMol-v2, with a cheap continuum and corrections from DFT, searched the number of bound waters, the donors, the protons' places, the shape and the conformation. The lowest forms were then relaxed in B3LYP-D4 by PySCF, in C-PCM water with SMD's radii, with def2-SVP on H to F, def2-TZVP on heavier atoms (less the main groups' f functions), and diffuse functions on N, chalcogens and halogens. They were ranked by their free energy in ωB97M-V, the main method, less 8 kJ/mol for each bound water, which is our estimate of its gain from outer waters. The lowest was given outer waters, as were any close second and any likely form with one or two more bound waters, which may last only among outer ones. The lowest of those was then taken, by that method and the potential's vibrations, or by DFT's own where those were in doubt. It's used in every method. The model with no outer waters uses the form from which that cluster was begun, which needn't be its own lowest. Except under its clusters, a species is described below as it is with no outer waters.", "outer_waters": "The learned potential searched about 250 arrangements of the outer waters on that form, and B3LYP-D4 relaxed the whole of the likeliest cluster in which the solute keeps its protons and ligands. Its vibrations are from one-sided differences of DFT's forces, less the potential's estimate of their anharmonic error. A solute X has the chemical potential of X(H₂O)₁₂, less that of (H₂O)₁₂ at a twelfth of the liquid's concentration. One minimum so stands for the liquid's many arrangements. Bound waters may come off as it relaxes, which leaves more than 12 outer ones, and those further ones are subtracted at water's own chemical potential. The solute's conformation isn't searched again among the waters, so it may keep an inner hydrogen bond that they would really open. A free ligand, or an ion with only water's ligands, usually has the mean of two or three independent searches. Any CCSD(T) value with outer waters is ωB97M-V's, plus what CCSD(T) changes in the reaction without them, in which each proton is for this counted as H₃O⁺ less H₂O. There is none if a species has another form among the waters.", "free_energies": "All methods share the terms for nuclear motion: a rigid rotor with B3LYP-D4's unscaled harmonic vibrations, from differences of its forces, with Grimme's free-rotor entropy for modes under about 100 cm⁻¹. Small imaginary wavenumbers, which waters' nearly free turns often give, count as real. The terms include the spin's multiplicity and the symmetry number, which for a complex and its clusters is that of its donors on the nearest ideal polyhedron, halved if it's chiral and its ligand isn't. A linear complex has the whole molecule's, if that is larger. Other forms, conformers and orbital degeneracy aren't counted. Solutes are at 1 mol/L, and water is the pure liquid.", "stand_ins": "So it searched again, with a closed-shell element standing in for the centre, for the outer waters of [Mo(H₂O)₆]³⁺, and for the outer waters of [MoCl(H₂O)₅]²⁺. DFT relaxed both results with the real element, and the second was taken if it was clearly lower or a new form.", "energies": "Final energies are single points by PySCF, in the def2-TZVPD basis with density fitting, in SMD's continuum of water at 25 °C, with SMD18's radii for Br and I and at least 2 Å for each metal. Elements past Kr have def2's scalar-relativistic core potentials, and there is no other relativity, no spin–orbit coupling and no counterpoise correction. The second continuum is C-PCM, with 1.2 times the van der Waals radii (1.32 Å for H, and at least 2.4 Å for metals) and no surface tensions. The values in a vacuum are on the same structures. There most ions with two or more negative charges don't bind their last electrons, which only the basis holds in. Open shells are unrestricted. Several fillings of the centre's open shell were tried where its levels lie close.", "water": "With outer waters, a water molecule's chemical potential is the step from (H₂O)₁₂ to (H₂O)₁₃, by the means of about 16 searches of each. Without them, it's that of one molecule in the continuum, at 55.34 mol/L.", "properties": "Charges, spins and Wiberg's bond orders are of ωB97M-V's orbitals in SMD, in intrinsic atomic orbitals that are built on the free atoms' Hartree–Fock orbitals. The frontier levels are that calculation's too, where the lowest empty one is often a diffuse state, and the dipole is about the centre of mass.", "tests": "Of 464 species that were searched again with twice the starts, 13 came out over 14 kJ/mol lower with outer waters, which is 2.5 powers of ten in a constant, and 13 as much higher. The largest fall was 25 kJ/mol. Of 925 searches of outer waters on ions that had several, 1 ended over 25 kJ/mol above their middle one, or the lower of two. Such a stray is left out, but wouldn't be noticed in a complex with a ligand, which nearly always has only one. In 189 reactions with no outer waters, ωB97M-V/def2-QZVPPD was 2.9 kJ/mol from the main method on average (4.2% of their free energies' mean size). In 189 reactions with no outer waters, ωB97M-V by Psi4 was 0.9 kJ/mol from the main method on average (1.3% of their free energies' mean size).", "runs": "The runs below include those on rival forms, whose warnings needn't apply to the forms that are used."}, "results": [{"model": "with 12 outer waters", "equation": "[Mo(H₂O)₆]³⁺ + Cl⁻ ⇌ [MoCl(H₂O)₅]²⁺ + H₂O", "known_error": "Against 553 binding constants that were measured, or follow from measured constants, ωB97M-V's values with 12 outer waters were 2.5 powers of ten off on average (50% of their mean size), with a mean error of +1.8. The other methods' average misses were: PBE0-D3(BJ) 3.3, r²SCAN-D4 2.9, CCSD(T) 2.5 (on 131). Between like-charged cases that differ only in the ion or the ligand, the 2741 changes were off by 67% of their measured mean size, and 92% of the 1754 of a power of ten or more had the right sign. Within one oxidation state, the 2708 changes were off by 67% of their measured mean size, and 92% of the 1736 of a power of ten or more had the right sign. The check of ωB97M-V, whose marks were 2 powers of ten, 50% and 85%, was missed. For the 270 with a ligand that we class, like this one, as binding by one donor, the mean error was +0.3, with a standard deviation of 1.9. For the 51 with this case's charges, the mean error was +0.3, with a standard deviation of 2.1. For the 39 with this ligand, the mean error was −1.0, with a standard deviation of 2.0. Too few have this ion to give an error for those.", "scatter": "Independent searches of one solute's outer waters scatter by about 6 kJ/mol, which here is a standard deviation of about 1.3 in the value.", "log₁₀ K of binding": {"ωB97M-V": 2.4, "PBE0-D3(BJ)": 2.2, "r²SCAN-D4": 2.2}, "agreement": "The 3 methods agree in sign, and span 0.2, or 8% of ωB97M-V's value. They share the structures and the model of the water, whose errors aren't in that spread."}, {"model": "with no outer waters", "equation": "[Mo(H₂O)₆]³⁺ + Cl⁻ ⇌ [MoCl(H₂O)₅]²⁺ + H₂O", "known_error": "Against 553 binding constants that were measured, or follow from measured constants, ωB97M-V's values with no outer waters were 9.3 powers of ten off on average (185% of their mean size), with a mean error of +9.3. The other methods' average misses were: PBE0-D3(BJ) 10.0, r²SCAN-D4 10.1, LC-ωPBE-D3(BJ) 10.4, CCSD(T) 9.1 (on 188). Between like-charged cases that differ only in the ion or the ligand, the 2741 changes were off by 121% of their measured mean size, and 93% of the 1754 of a power of ten or more had the right sign. Within one oxidation state, the 2708 changes were off by 120% of their measured mean size, and 93% of the 1736 of a power of ten or more had the right sign. The check of ωB97M-V, whose marks were 2 powers of ten, 50% and 85%, was missed. For the 270 with a ligand that we class, like this one, as binding by one donor, the mean error was +6.9, with a standard deviation of 5.1. For the 51 with this case's charges, the mean error was +10.5, with a standard deviation of 5.4. For the 39 with this ligand, the mean error was +8.3, with a standard deviation of 4.2. Too few have this ion to give an error for those.", "log₁₀ K of binding": {"ωB97M-V": 11.7, "PBE0-D3(BJ)": 12.7, "r²SCAN-D4": 12.9, "LC-ωPBE-D3(BJ)": 12.0}, "agreement": "The 4 methods agree in sign, and span 1.2, or 10% of ωB97M-V's value. They share the structures and the model of the water, whose errors aren't in that spread.", "in_another_continuum": {"ωB97M-V in C-PCM": 12.7}}], "free_energy's_parts_kJ_per_mol": {"ωB97M-V energy in a vacuum": -1226.5, "ωB97M-V SMD solvation": 1164.5, "B3LYP-D4 nuclear motion, with spin and symmetry": -4.6, "total with no outer waters": -66.6, "ωB97M-V change to the model with outer waters": 53.1, "total with 12 outer waters": -13.5}, "species": [{"species": "[Mo(H₂O)₆]³⁺", "spin": "quartet", "spins_tried": ["quartet"], "ωB97M-V_⟨S²⟩": 3.757, "coordination_number": 6, "shape": "octahedral", "bonds_to_the_centre": [{"donor": "H₂O", "B3LYP-D4_lengths_Å": [2.133, 2.134, 2.134, 2.136, 2.136, 2.136], "ωB97M-V_bond_orders": [0.38, 0.38, 0.38, 0.38, 0.38, 0.38]}], "ωB97M-V_charges_e": {"Mo": 1.62, "H₂O, on average": 0.23}, "ωB97M-V_spin_on_the_centre": 2.89, "most_positive_proton": {"on": "O", "ωB97M-V_charge_e": 0.454, "B3LYP-D4_bond_length_Å": 0.974}, "ωB97M-V_levels_eV": {"highest filled": -9.803, "lowest empty": 0.199}, "ωB97M-V_dipole_D": 5.13, "ωB97M-V_SMD_solvation_energy_kJ_per_mol": -1944.8, "B3LYP-D4_zero_point_energy_kJ_per_mol": 392.1, "symmetry_number": 24, "searched": {"relaxations by the learned potential": 264, "constitutions ranked by DFT": 4, "forms that DFT began to relax": 4}, "its_clusters_with_outer_waters": [{"hydrogen_bonds_given_to_the_outer_waters": 12, "hydrogen_bonds_taken_from_them": 3, "ωB97M-V_charge_on_them_e": 0.94, "B3LYP-D4_bonds_to_the_centre_Å": {"H₂O": [2.128, 2.128, 2.134, 2.15, 2.156, 2.162]}, "ωB97M-V_chemical_potential_less_that_with_no_outer_waters_kJ_per_mol": -83.3}, {"hydrogen_bonds_given_to_the_outer_waters": 12, "hydrogen_bonds_taken_from_them": 3, "ωB97M-V_charge_on_them_e": 0.89, "B3LYP-D4_bonds_to_the_centre_Å": {"H₂O": [2.122, 2.141, 2.144, 2.147, 2.154, 2.155]}, "ωB97M-V_chemical_potential_less_that_with_no_outer_waters_kJ_per_mol": -73.2}, {"hydrogen_bonds_given_to_the_outer_waters": 12, "hydrogen_bonds_taken_from_them": 3, "ωB97M-V_charge_on_them_e": 0.94, "B3LYP-D4_bonds_to_the_centre_Å": {"H₂O": [2.114, 2.132, 2.141, 2.143, 2.169, 2.171]}, "ωB97M-V_chemical_potential_less_that_with_no_outer_waters_kJ_per_mol": -76.7}]}, {"species": "Cl⁻", "spin": "singlet", "ωB97M-V_most_negative_donor's_charge_e": -1.0, "ωB97M-V_levels_eV": {"highest filled": -8.9, "lowest empty": 2.17}, "ωB97M-V_dipole_D": 0.0, "ωB97M-V_SMD_solvation_energy_kJ_per_mol": -269.7, "B3LYP-D4_zero_point_energy_kJ_per_mol": 0.0, "symmetry_number": 1, "its_clusters_with_outer_waters": [{"hydrogen_bonds_given_to_the_outer_waters": 0, "hydrogen_bonds_taken_from_them": 4, "ωB97M-V_charge_on_them_e": -0.25, "ωB97M-V_chemical_potential_less_that_with_no_outer_waters_kJ_per_mol": -32.2}, {"hydrogen_bonds_given_to_the_outer_waters": 0, "hydrogen_bonds_taken_from_them": 4, "ωB97M-V_charge_on_them_e": -0.27, "ωB97M-V_chemical_potential_less_that_with_no_outer_waters_kJ_per_mol": -30.5}, {"hydrogen_bonds_given_to_the_outer_waters": 0, "hydrogen_bonds_taken_from_them": 4, "ωB97M-V_charge_on_them_e": -0.26, "ωB97M-V_chemical_potential_less_that_with_no_outer_waters_kJ_per_mol": -31.9}]}, {"species": "[MoCl(H₂O)₅]²⁺", "spin": "quartet", "spins_tried": ["quartet"], "ωB97M-V_⟨S²⟩": 3.759, "coordination_number": 6, "shape": "octahedral", "opposite_each_other": ["Cl and H₂O", "H₂O and H₂O", "H₂O and H₂O"], "bonds_to_the_centre": [{"donor": "Cl", "B3LYP-D4_lengths_Å": [2.39], "ωB97M-V_bond_orders": [0.69]}, {"donor": "H₂O", "B3LYP-D4_lengths_Å": [2.149, 2.15, 2.15, 2.152, 2.174], "ωB97M-V_bond_orders": [0.36, 0.36, 0.36, 0.36, 0.31]}], "ωB97M-V_charges_e": {"Mo": 1.47, "Cl": -0.55, "H₂O, on average": 0.22}, "ωB97M-V_spin_on_the_centre": 2.85, "most_positive_proton": {"on": "O", "ωB97M-V_charge_e": 0.451, "B3LYP-D4_bond_length_Å": 0.974}, "ωB97M-V_levels_eV": {"highest filled": -9.167, "lowest empty": 0.277}, "ωB97M-V_dipole_D": 16.89, "ωB97M-V_SMD_solvation_energy_kJ_per_mol": -1019.2, "B3LYP-D4_zero_point_energy_kJ_per_mol": 331.3, "symmetry_number": 4, "searched": {"relaxations by the learned potential": 132, "constitutions ranked by DFT": 2, "forms that DFT began to relax": 6}, "B3LYP-D4_harmonic_wavenumbers_cm⁻¹": "77 91 102 108 120 128 134 143 149 151 158 165 180 211 316 374 382 396 402 408 430 454 458 462 492 650 685 699 710 726 1582 1588 1589 1596 1603 3708 3710 3711 3714 3717 3781 3781 3783 3783 3790", "B3LYP-D4_atoms_Å": "Mo 0.000 0.000 0.000; Cl -0.230 -2.232 -0.824; O -2.009 0.475 -0.600; O 2.010 -0.399 0.650; O -0.714 -0.575 1.945; O 0.732 0.684 -1.905; O 0.168 2.040 0.734; H -2.341 1.355 -0.350; H 0.124 0.647 -2.665; H 0.370 2.169 1.677; H -1.098 0.131 2.497; H 2.611 -0.888 0.061; H 1.141 1.568 -1.925; H 0.743 2.651 0.241; H 2.516 0.359 0.992; H -2.724 -0.156 -0.404; H -0.104 -1.072 2.518", "its_clusters_with_outer_waters": [{"hydrogen_bonds_given_to_the_outer_waters": 10, "hydrogen_bonds_taken_from_them": 2, "ωB97M-V_charge_on_them_e": 0.78, "B3LYP-D4_bonds_to_the_centre_Å": {"Cl": [2.425], "H₂O": [2.13, 2.14, 2.162, 2.168, 2.173]}, "ωB97M-V_chemical_potential_less_that_with_no_outer_waters_kJ_per_mol": -65.2}], "the_first_cluster's_B3LYP-D4_atoms_Å": "Mo 0.000 0.000 0.000; Cl -1.320 -2.021 -0.231; O -1.821 1.152 0.234; O 1.809 -1.113 -0.167; O 0.058 -0.180 2.132; O 0.021 0.271 -2.145; O 1.114 1.863 0.088; H -1.621 2.085 0.539; H -0.840 0.659 -2.469; H 1.747 2.010 0.842; H 0.040 0.689 2.621; H 2.138 -1.317 -1.091; H 0.753 0.864 -2.442; H 1.598 2.048 -0.761; H 2.584 -0.730 0.319; H -2.400 0.760 0.950; H 0.837 -0.693 2.498; O 2.639 2.260 2.266; H 3.055 3.134 2.316; H 1.840 2.303 2.842; O 2.201 -1.476 3.010; H 2.885 -1.032 2.467; H 2.427 -1.260 3.928; O -3.063 -0.010 2.282; H -3.392 0.611 2.951; H -2.241 -0.369 2.659; O -2.025 5.954 0.727; H -2.323 6.123 -0.182; H -1.411 6.680 0.920; O -2.443 1.197 -2.523; H -2.484 1.292 -1.548; H -2.555 2.094 -2.873; O 0.102 2.225 3.304; H -0.292 2.389 4.174; H -0.372 2.805 2.660; O 6.267 -0.798 2.087; H 6.247 -1.114 3.004; H 6.956 -0.114 2.080; O 2.945 -1.526 -2.525; H 3.589 -0.802 -2.349; H 2.408 -1.211 -3.269; O 3.854 0.036 1.163; H 4.733 -0.229 1.533; H 3.567 0.856 1.621; O 4.421 0.584 -1.535; H 5.343 0.847 -1.670; H 4.306 0.454 -0.563; O -0.945 3.484 1.122; H -1.302 4.389 0.940; H -0.127 3.377 0.601; O 2.206 1.937 -2.335; H 2.363 2.741 -2.852; H 3.090 1.527 -2.162"}], "run_times": ["a search by a learned potential (OrbMol-v2, with a cheap continuum), with single points by B3LYP-D4 in C-PCM water in PySCF, 2 runs (3 to 19 atoms): 18 to 160 s each on 8 vCPUs (AMD EPYC).", "relaxation of the likeliest forms by B3LYP-D4 in C-PCM water, in PySCF, 2 runs (17 to 19 atoms): 290 to 586 s each on 8 vCPUs (AMD EPYC).", "a search by a learned potential (OrbMol-v2, with a cheap continuum), with single points and forces by B3LYP-D4 in C-PCM water in PySCF, 2 runs (17 to 19 atoms): 157 to 162 s each on 8 vCPUs (AMD EPYC).", "relaxation of the likeliest forms by B3LYP-D4 in C-PCM water, in PySCF (3 atoms): 17 s on 4 vCPUs (AMD EPYC).", "vibrations by B3LYP-D4 in C-PCM water, in PySCF (3 atoms): 5 s on 4 vCPUs (AMD EPYC).", "def2-TZVPD single points in PySCF, in four functionals in SMD water, and in ωB97M-V also in C-PCM and a vacuum, 10 runs (1 to 19 atoms): 9 to 615 s each on 4 vCPUs (AMD EPYC, Intel Xeon).", "vibrations by B3LYP-D4 in C-PCM water, in PySCF, 2 runs (17 to 19 atoms): 240 to 369 s each on 16 vCPUs (AMD EPYC, Intel Xeon).", "a search of outer waters by a learned potential (OrbMol-v2, with a cheap continuum), 7 runs (37 to 55 atoms): 419 to 1,243 s each on 32 vCPUs (AMD EPYC, Intel Xeon).", "relaxation with outer waters by B3LYP-D4 in C-PCM water, in PySCF, 11 runs (37 to 55 atoms): 310 to 2,264 s each on 16 vCPUs (AMD EPYC, Intel Xeon).", "a search of outer waters by a learned potential (OrbMol-v2, with a cheap continuum), with a closed-shell stand-in for the centre, 4 runs (53 to 55 atoms): 1,111 to 1,913 s each on 32 vCPUs (AMD EPYC).", "vibrations with outer waters by B3LYP-D4 in C-PCM water, in PySCF, 15 runs (37 to 55 atoms): 642 to 4,613 s each on 32 vCPUs (AMD EPYC, Intel Xeon).", "def2-TZVPD single points in PySCF, in three functionals in SMD water, 4 runs (53 to 55 atoms): 1,225 to 2,104 s each on 16 vCPUs (AMD EPYC).", "single point by B3LYP-D4 in C-PCM water, in PySCF (1 atoms): 11 s on 4 vCPUs (AMD EPYC).", "def2-TZVPD single points in PySCF, in three functionals in SMD water, 3 runs (37 atoms): 535 to 639 s each on 8 vCPUs (AMD EPYC, Intel Xeon)."]}